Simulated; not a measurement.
{"formula": "Rb2MnU3O12", "space_group": "R-3m", "property": "refractive index and optical absorption", "method": {"name": "r²SCAN+U by independent particles, moved to HSE06's gap, without excitons, local fields, phonons or spin–orbit coupling", "program": "dft", "known_error": "We have no test on magnets, and in our tests on 54 other crystals with direct gaps over 1.2 eV, it missed the refractive index measured below the gap by 3% on average."}, "notes": ["Spin–orbit coupling, which is left out, narrows the band gap by an estimated 0.37 eV, and may move the onsets by as much. A solar cell's efficiency could be far from this one.", "The onsets share the error of HSE06's gap. In our tests on 44 magnetic insulators of 3d metals, HSE06 missed the measured gap, mostly an edge of absorption, by 0.7 eV on average, and was usually too wide.", "The remaining notes are on the crystal's structure and ground state.", "In our tests on oxides, the gap in r²SCAN with a U missed measured ones by 0.5 eV on average, and was about as often too wide as too narrow.", "With spin–orbit coupling a gap in r²SCAN+U is usually too narrow, so it needn't be nearer the real one than the gap without.", "r²SCAN+U can choose the wrong magnetic order, or give one to a crystal that really has none."], "caution": "Some of these results are doubtful; see the notes after them.", "values": {"refractive_index_at_long_wavelengths": 2.11, "electronic_permittivity": 4.46, "refractive_index_at_589_nm": 2.22, "refractive_index_at_589_nm_by_polarisation": {"across c": 2.19, "along c": 2.27}, "birefringence_at_long_wavelengths": 0.069, "birefringence_at_589_nm": 0.081, "abbe_number": 13, "onset_of_direct_absorption_at_1_per_μm_eV": 3.17, "onset_above_band_gap_eV": 0.17, "onset_of_direct_absorption_at_10_per_μm_eV": 3.61, "direct_absorption_at_589_nm_per_μm": 0, "efficiency_of_an_ideal_solar_cell_0.5_μm_thick_by_direct_absorption_percent": 2.7}, "structure": {"cell": {"a": 7.826, "c": 17.489}, "sites": [["Rb", "6c", 0, 0, 0.3679], ["Mn", "3a", 0, 0, 0], ["U", "9d", 0.5, 0, 0.5], ["O", "18h", 0.1153, 0.8847, 0.9397], ["O", "18h", 0.128, 0.872, 0.1989]], "relaxed_in": "r²SCAN+U (U = 1.7 eV on Mn and 1 eV on uranium)", "starting_structure": "a calculated one from the Alexandria database"}, "ground_state": {"method": "r²SCAN+U", "program": "dft", "energy_above_hull_meV_per_atom": 45, "magnetic_order": "antiferromagnetic", "kind_of_order_is_decided_in_this_method": false}, "notes_on_the_results": {"notes": ["Every transition is moved up by 1.02 eV, which makes the least direct gap 3.15 eV, as in HSE06. The band gap in HSE06 is 3.00 eV, and without phonons nothing is absorbed between the two.", "The transition across r²SCAN+U's least direct gap is forbidden or nearly so: its Kane energy 2|p|²/m is under 0.01 eV. The first transition at that point whose mean Kane energy is 1 eV or more lies 1.39 eV higher.", "The polarisations' onsets lie close together: their spread, from where one reaches 1 per μm to where all do, is 0.04 eV.", "Up to 10 eV, the mean ε₂, smoothed by 0.1 eV, has peaks of 5.0 at 4.6 eV and 4.6 at 6.7 eV.", "Sunlight (AM1.5G) offers 1.9 mA/cm² above the band gap of 3.00 eV, of which a film 500 nm thick on a mirror, with no reflection at its front, absorbs 1.1 by direct transitions. With only the radiative loss of a perfect absorber with that gap, a film's efficiency would be 2.7%.", "In a magnet one shift for all transitions is crude, and those within an ion's own shell, which colour many such crystals, are missing. If p, d or f levels of uranium form a band edge, spin–orbit coupling mixes them, which can brighten a weak or forbidden transition, though not one that parity forbids. r²SCAN+U misplaces the f levels of uranium, so the transitions from or to them are unreliable.", "The order of its spins splits polarisations that the given structure makes alike, so the spread of the onsets is unsure, and the birefringence may owe something to that order.", "The remaining notes are on the crystal's structure and ground state.", "The magnetic order is undecided, since the lowest states are too close to rank with confidence. The spins lie 7.4 Å or more apart and hardly couple, so they would be paramagnetic at all but the lowest temperatures.", "The ground state's band edges weren't searched for again with spin–orbit coupling, so its gap with that may be too wide."]}, "run_times": {"this_property": ["HSE06 single point with band energies (36 atoms, 15 k-points, bands at 6 k-points, spin-polarised): 8.6 min on 32 vCPUs (Intel Xeon).", "r²SCAN+U single point with independent-particle optics, 2 runs (36 atoms, 108 k-points, spin-polarised): 2.2 min (1 k-point for the optics, 137 empty bands) and 4.3 h (206 empty bands, k·p interpolation between the k-points) on 16 vCPUs (Intel Xeon).", "Together these used 74 vCPU-hours."]}}